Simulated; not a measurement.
{"formula": "Ti4Mo2Al3C3", "space_group": "C2/c", "property": "plasma frequency and Fermi velocity", "method": {"name": "r²SCAN", "program": "The DFT code and BoltzTraP2 26.3.1", "known_error": "In our tests on 28 metals, its plasma frequencies missed the measured ones by 13% in the median and were mostly too high, most of all in the magnets Fe and FeSn, at 1.7 and 2.6 times the measured."}, "notes": ["BoltzTraP2 interpolated the bands from 3798 irreducible k-points. The sums over the Fermi surface are at 300 K, without spin–orbit coupling. The plasma frequency is Drude's, unscreened. All electrons are taken to have one mean free path λ, which isn't calculated. Correlations that make electrons heavier are left out."], "values": {"plasma_frequency_eV": 2.69, "rms_fermi_velocity_1e5_m_per_s": 3.29, "resistivity_times_mean_free_path_1e-16_ohm_m2": 24.1, "lowest_plasma_frequency_eV": 1.66, "highest_plasma_frequency_eV": 3.19, "resistivity_times_mean_free_path_along_best_axis_1e-16_ohm_m2": 17.8, "resistivity_times_mean_free_path_along_worst_axis_1e-16_ohm_m2": 52.5}, "structure": {"cell": {"a": 9.048, "b": 5.233, "c": 13.967, "beta": 102.48}, "sites": [["Ti", "8f", 0.1123, 0.0819, 0.0883], ["Ti", "8f", 0.22, 0.085, 0.4118], ["Mo", "8f", 0.0573, 0.4148, 0.9165], ["Al", "4e", 0, 0.8977, 0.25], ["Al", "8f", 0.1574, 0.4263, 0.2495], ["C", "4c", 0.25, 0.25, 0], ["C", "8f", 0.0843, 0.2471, 0.5]], "relaxed_in": "r²SCAN", "starting_structure": "a calculated one from the Open Quantum Materials Database"}, "ground_state": {"method": "r²SCAN", "program": "dft", "energy_above_hull_meV_per_atom": 53, "magnetic_order": "none"}, "notes_on_the_results": {"notes": ["The plasma frequency is 3.19 eV at 5° from a, 2.95 along b and 1.66 at 5° from the normal to the ab plane, with a root mean square of 2.69. On their own k-mesh, these sums have 0.34 states per eV and atom at the Fermi level.", "The resistivity times λ is 17.8 × 10⁻¹⁶ Ω m² at 4° from a, 20.4 along b and 52.5 at 4° from the normal to the ab plane, with a harmonic mean of 24.1."]}, "run_times": {"this_property": ["r²SCAN single point with band energies, 13 runs (24 atoms, 192 k-points): from 19 s (bands at 70 k-points) to 1.8 min (bands at 950 k-points) on 16 vCPUs (AMD EPYC), summing to 11 min.", "BoltzTraP2, band interpolation and Boltzmann transport, 4 runs (24 atoms): from 2 s (8 bands, 70 irreducible k-points) to 7 s (9 bands, 1,313 irreducible k-points) on 4 vCPUs (Intel Xeon), summing to 15 s.", "BoltzTraP2, band interpolation and Boltzmann transport (24 atoms, 9 bands, 3,798 irreducible k-points): 37 s on 32 vCPUs (Intel Xeon).", "Together these used 3.2 vCPU-hours."]}}